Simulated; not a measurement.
{"formula": "Mg2MnF6", "space_group": "P4_2/mnm", "property": "band gap and magnetic moments under pressure", "method": {"name": "r²SCAN+U (U = 1.7 eV on Mn), from cells of slightly less and more volume with the shape and atoms relaxed, at 0 K", "program": "dft", "known_error": "In our tests of r²SCAN on nine mostly stiff crystals without moments, the gap's dE/d ln V was on average 1.0 eV from the measured one and its dE/dP 7 meV per GPa, though a soft crystal's error per GPa can be many times that, and those tests say nothing of a magnet's slopes."}, "notes": ["The remaining notes are on the crystal's structure and ground state.", "In our tests on five chlorides and bromides, the gap in r²SCAN with a U was up to 1.5 eV too narrow. We have tested no fluoride, whose gap may be several eV too narrow.", "r²SCAN+U can choose the wrong magnetic order, or give one to a crystal that really has none."], "caution": "Some of these results are doubtful; see the notes after them.", "structure": {"cell": {"a": 4.717, "c": 9.39}, "sites": [["Mg", "4e", 0, 0, 0.3328], ["Mn", "2a", 0, 0, 0], ["F", "4f", 0.3135, 0.3135, 0], ["F", "8j", 0.2979, 0.2979, 0.3244]], "relaxed_in": "r²SCAN+U (U = 1.7 eV on Mn)", "starting_structure": "a guess, made by putting other elements into a known structure and scaling its cell"}, "values": {"gap_slope_with_pressure_meV_per_GPa": -2.0, "gap_slope_with_log_volume_eV": 0.2, "least_direct_gap_slope_with_log_volume_eV": -1.16, "log_moment_slope_with_log_volume": 0.0, "hydrostatic_bulk_modulus_GPa": 101}, "ground_state": {"method": "r²SCAN+U", "program": "dft", "energy_above_hull_meV_per_atom": 7, "band_gap_eV": 4.29, "magnetic_order": "ferromagnetic", "kind_of_order_is_decided_in_this_method": false}, "notes_on_the_results": {"notes": ["With 2% less and more volume (steps of 0.02 in ln V), and the shape and atoms relaxed, in the same magnetic order, the pressure changes by +2.12 and −1.93 GPa, which is a bulk modulus of 101 GPa. Each 1% of volume changes a by 0.37% and c by 0.26%.", "The r²SCAN+U gap changes by −4 meV when squeezed and by +5 meV when stretched, so dE/d ln V is 0.20 eV and dE/dP is −2.0 meV per GPa.", "The least direct gap changes by +20 meV when squeezed and by −27 meV when stretched, so its dE/d ln V is −1.16 eV and its dE/dP is 11.5 meV per GPa.", "The integral of the spin density's size, which is 0.56 μB per atom, changes by 0.00% when squeezed and by 0.00% when stretched, so d ln m/d ln V is 0.00. The net moment doesn't change.", "A slope of under 1 eV in the volume is within the method's error, so even its sign is unsure.", "The remaining notes are on the crystal's structure and ground state.", "The magnetic order is undecided, since the lowest states are too close to rank with confidence.", "The gap depends on the order: in r²SCAN+U and on the same k-points, another state, with opposed spins and no net moment, has a gap that is 0.37 eV wider."]}, "run_times": {"this_property": ["r²SCAN+U relaxation in a fixed cell, 5 runs (18 atoms, 192 k-points, spin-polarised): from 10 s (1 step) to 17 s (3 steps) on 16 vCPUs (AMD EPYC), summing to 66 s.", "r²SCAN+U single point with band energies, 3 runs (18 atoms, 192 k-points, bands at 31 k-points, spin-polarised): 9 to 11 s each on 16 vCPUs (AMD EPYC), summing to 30 s.", "Together these used 26 vCPU-minutes."]}}